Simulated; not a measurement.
{"formula": "Np2AsSe", "space_group": "P4/mmm", "property": "band gap", "method": {"name": "HSE06, without phonons or spin–orbit coupling", "program": "dft", "known_error": "In our tests HSE06 left no gap in two magnets that are measured to have one of about 1 eV or more."}, "notes": ["The calculation keeps the crystal's symmetry, so it could miss a gap that needs orbitals or charges to order, or atoms to pair.", "The remaining notes are on the crystal's structure and ground state.", "A partly filled 5f shell has several states in r²SCAN, and a calculation can end in one that is up to 0.1 eV per atom above the lowest, with another gap and another ranking of the magnetic orders. In our tests, r²SCAN's volumes for metals with moments on uranium, plutonium or americium ran from 6% too small to 15% too large.", "The ground state's moments on neptunium are the spins alone, without the orbital moments that spin–orbit coupling brings. The real moments on neptunium, and their order, may be quite different, and in many such metals they vanish.", "DFT can miss strong correlation in the 5f bands of neptunium, so the real states at the Fermi level may be quite different.", "r²SCAN can give a metal moments that are too large, or that the real one lacks, and can choose the wrong order."], "caution": "Some of these results are doubtful; see the notes after them.", "structure": {"cell": {"a": 4.196, "c": 5.928}, "sites": [["Np", "1a", 0, 0, 0], ["Np", "1d", 0.5, 0.5, 0.5], ["As", "1b", 0, 0, 0.5], ["Se", "1c", 0.5, 0.5, 0]], "relaxed_in": "r²SCAN", "starting_structure": "a calculated one, made by putting other elements into a structure from the Materials Project or the Crystallography Open Database and relaxing it with the learned potential PET-OMat"}, "values": {"band_gap_eV": 0.0}, "ground_state": {"method": "r²SCAN", "program": "dft", "energy_above_hull_meV_per_atom": 46, "band_gap_eV": 0.0, "band_gap_with_spin_orbit_eV": 0.0, "magnetic_order": "ferromagnetic", "kind_of_order_is_decided_in_this_method": false}, "notes_on_the_results": {"notes": ["Neither spin has a gap at the Fermi level in HSE06.", "HSE06's state is the lower of two that were found with the d or f orbitals filled differently, by 18 meV per atom.", "The remaining notes are on the crystal's structure and ground state.", "The crystal lies 46 meV per atom above another structure of this formula, one built by analogy with a form of U₂AsSe, in space group I4_1/amd.", "One compound that might be among its lowest competing phases, Np₅As₃Se₂ (structure by analogy, space group C2/c, with 20 atoms in its primitive cell), went uncalculated, so the energy above the hull may be too low.", "The magnetic order is undecided, since an order that lay near or below parallel spins in rougher runs has no final run on this structure.", "A distortion to a lower symmetry strains the crystal by up to 0.4%, which is averaged out in the structure that is given.", "Spin–orbit coupling takes the ground state's density of states at the Fermi level from 0.62 to 0.85 per eV per atom. So large a change may come from a sharp peak, and is then unreliable."]}, "run_times": {"this_property": ["HSE06 single point with band energies, 2 runs (4 atoms, 168 k-points, bands at 9 k-points, spin-polarised): 5.7 to 6.0 min each on 16 vCPUs (Intel Xeon).", "PBEsol+U single point, 4 runs (4 atoms, 24 k-points, spin-polarised): 8 to 52 s each on 4 vCPUs (Intel Xeon), summing to 90 s.", "PBEsol+U search for the lowest filling of the orbitals (4 atoms, 24 k-points, spin-polarised, light settings): 2.2 min on 4 vCPUs (Intel Xeon).", "Together these used 3.4 vCPU-hours."]}}